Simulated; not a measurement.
{"formula": "CaAgSn2Te4", "space_group": "P2/m", "property": "relaxed structure and formation energy", "method": {"name": "r²SCAN+rVV10", "program": "dft"}, "notes": ["A learned potential took the relaxation's first steps, and DFT finished it. No distortion of lower symmetry was looked for, except any that an order of spins or orbitals brings, so the crystal may be unstable against one.", "The values with spin–orbit coupling rest on a further run, with no atom moved. All the others leave it out.", "The hull is built from a list of measured and predicted phases of these elements, in the same method. Most of those were relaxed by a learned potential and then loosely by DFT, which in a few left the potential's cell as it was.", "In our tests the cohesive energies of 22 transition metals missed by 0.4 eV per atom on average, and a compound carries its elements' errors in proportion.", "The states at the Fermi level are averaged over about 0.1 eV.", "A label such as Sn1 counts that element's sites, in the structure's order.", "The formation energy is relative to fcc Ag, fcc Ca, grey Sn and trigonal Te.", "Our list of phases has no other structure of this formula, so none was compared."], "structure": {"cell": {"a": 7.542, "b": 4.354, "c": 7.708, "beta": 109.47}, "sites": [["Ag", "1a", 0, 0, 0], ["Ca", "1e", 0.5, 0.5, 0], ["Sn", "1f", 0, 0.5, 0.5], ["Sn", "1g", 0.5, 0, 0.5], ["Te", "2m", 0.2477, 0, 0.7518], ["Te", "2n", 0.2416, 0.5, 0.2438]], "relaxed_in": "r²SCAN+rVV10", "before_relaxation": {"source": "a calculated one from the Alexandria database", "space_group": "P2/m", "cell": {"a": 7.621, "b": 4.403, "c": 7.788, "beta": 109.52}, "sites": [["Ag", "1a", 0, 0, 0], ["Ca", "1e", 0.5, 0.5, 0], ["Sn", "1f", 0, 0.5, 0.5], ["Sn", "1g", 0.5, 0, 0.5], ["Te", "2m", 0.2484, 0, 0.752], ["Te", "2n", 0.2419, 0.5, 0.2436]]}}, "values": {"formation_energy_eV_per_atom": -0.59, "energy_above_hull_meV_per_atom": 66, "cohesive_energy_eV_per_atom": 3.38, "band_gap_eV": 0.0, "states_at_fermi_level_per_eV_per_atom": 0.24, "unenhanced_sommerfeld_coefficient_mJ_per_K2_per_mol_of_atoms": 0.57, "density_g_per_cm3": 6.23, "volume_Å3_per_atom": 29.83, "magnetic_order": "none", "formation_energy_with_spin_orbit_eV_per_atom": -0.581, "band_gap_with_spin_orbit_eV": 0.0, "states_at_fermi_level_with_spin_orbit_per_eV_per_atom": 0.24, "dimensions_of_bonding": 3, "is_polar": false, "nearest_neighbours_Å": {"Ag–Te": 3.05, "Sn–Te": 3.09, "Ca–Te": 3.1}, "neighbours": {"Ag": "6 Te (4 at 3.05 and 2 at 3.09 Å) [AgTe₆ octahedron]", "Ca": "6 Te (4 at 3.10 and 2 at 3.13 Å) [CaTe₆ octahedron]", "Sn1": "6 Te (4 at 3.09 and 2 at 3.10 Å) [SnTe₆ octahedron]", "Sn2": "6 Te at 3.14 Å [SnTe₆ octahedron]", "Te1": "1 Ag at 3.09 Å, 3 Sn (2 at 3.09 and 1 at 3.14 Å) and 2 Ca at 3.10 Å", "Te2": "2 Ag at 3.05 Å, 3 Sn (1 at 3.10 and 2 at 3.14 Å) and 1 Ca at 3.13 Å"}, "lowest_mixture_of_other_formulas": [{"formula": "AgSnTe2", "space_group": "R-3m", "share_of_atoms": 0.5, "formation_energy_eV_per_atom": -0.208, "structure_is_by_analogy": true}, {"formula": "CaTe", "space_group": "Fm-3m", "share_of_atoms": 0.25, "formation_energy_eV_per_atom": -1.927, "structure_is_from": "the Materials Project"}, {"formula": "SnTe", "space_group": "Fm-3m", "share_of_atoms": 0.25, "formation_energy_eV_per_atom": -0.283, "structure_is_from": "the Materials Project"}], "energy_above_that_mixture_meV_per_atom": 66}, "notes_on_the_results": {"notes": ["Through its 6 Te, Ag shares edges with 2 Ag, 4 Ca and 6 Sn, and corners with 6 Sn. Through its 6 Te, Ca shares edges with 4 Ag, 2 Ca and 6 Sn, and corners with 6 Sn. Through its 6 Te, Sn1 shares edges with 4 Ag, 2 Ca and 6 Sn, and corners with 6 Ca. Through its 6 Te, Sn2 shares edges with 2 Ag, 4 Ca and 6 Sn, and corners with 6 Ag.", "No lower state came from starting with parallel spins."], "on_the_method": {"known_error": "On compounds with a large volume per atom in our tests, it missed measured formation enthalpies by 0.06 eV per atom and volumes by 1.7% on average. Its competing phases and elements may have used any of our builds. Put on one zero, their energies agreed within 0.13 meV per atom in nine of ten, but about one magnetic run in fifty ended in another state."}}, "run_times": {"relaxation_and_ground_state": ["The learned potential PET-MAD, first guess at the structure, which DFT may not use (8 atoms): 12 s on 4 vCPUs (Intel Xeon).", "r²SCAN+rVV10 single point, 2 runs (8 atoms): 13 s (140 k-points, light settings) and 16 s (36 k-points, spin-polarised) on 4 vCPUs (AMD EPYC).", "r²SCAN+rVV10 single point, 3 runs (8 atoms): from 9 s (140 k-points, spin-polarised, light settings) to 13 s (384 k-points) on 16 vCPUs (AMD EPYC), summing to 31 s.", "r²SCAN+rVV10 relaxation (8 atoms, 144 k-points, 5 steps): 18 s on 16 vCPUs (Intel Xeon).", "r²SCAN+rVV10 single point with band energies (8 atoms, 200 k-points, bands at 265 k-points): 14 s on 16 vCPUs (AMD EPYC).", "r²SCAN+rVV10 single point with density of states (8 atoms, 80 k-points, 640-point k-mesh for the density of states): 12 s on 16 vCPUs (AMD EPYC).", "r²SCAN+rVV10+SOC single point with density of states (8 atoms, 80 k-points, 640-point k-mesh for the density of states): 36 s on 16 vCPUs (AMD EPYC).", "Together these used 32 vCPU-minutes."]}}